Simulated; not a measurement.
{"formula": "MnPd6Sb", "space_group": "P4/mmm", "property": "plasma frequency and Fermi velocity", "method": {"name": "r²SCAN", "program": "The DFT code and BoltzTraP2 26.3.1", "known_error": "In our tests on 28 metals, its plasma frequencies missed the measured ones by 13% in the median and were mostly too high, most of all in the magnets Fe and FeSn, at 1.7 and 2.6 times the measured."}, "notes": ["BoltzTraP2 interpolated the bands from 2550 irreducible k-points. The sums over the Fermi surface are at 300 K, without spin–orbit coupling. The plasma frequency is Drude's, unscreened. All electrons are taken to have one mean free path λ, which isn't calculated. Correlations that make electrons heavier are left out.", "These are the figures of the magnetic order that is given, and can change much with that order.", "The remaining notes are on the crystal's structure and ground state.", "r²SCAN can give a metal moments that are too large, or that the real one lacks, and can choose the wrong order."], "values": {"plasma_frequency_eV": 3.36, "rms_fermi_velocity_1e5_m_per_s": 3.56, "resistivity_times_mean_free_path_1e-16_ohm_m2": 18.2, "lowest_plasma_frequency_eV": 3.3, "highest_plasma_frequency_eV": 3.39, "resistivity_times_mean_free_path_along_best_axis_1e-16_ohm_m2": 17.7, "resistivity_times_mean_free_path_along_worst_axis_1e-16_ohm_m2": 19.3}, "structure": {"cell": {"a": 5.571, "c": 4.005}, "sites": [["Mn", "1a", 0, 0, 0], ["Pd", "2f", 0, 0.5, 0], ["Pd", "4k", 0.247, 0.247, 0.5], ["Sb", "1c", 0.5, 0.5, 0]], "relaxed_in": "r²SCAN", "starting_structure": "a calculated one from the Alexandria database"}, "ground_state": {"method": "r²SCAN", "program": "dft", "energy_above_hull_meV_per_atom": 8, "magnetic_order": "antiferromagnetic"}, "notes_on_the_results": {"notes": ["The plasma frequency is 3.39 eV in the ab plane and 3.30 along c, with a root mean square of 3.36. On their own k-mesh, these sums have 0.53 states per eV and atom at the Fermi level.", "The resistivity times λ is 17.7 × 10⁻¹⁶ Ω m² in the ab plane and 19.3 along c, with a harmonic mean of 18.2."]}, "run_times": {"this_property": ["r²SCAN single point with band energies, 25 runs (16 atoms, 448 k-points, spin-polarised): from 48 s (bands at 64 k-points) to 92 s (bands at 160 k-points) on 16 vCPUs (AMD EPYC), summing to 27 min.", "BoltzTraP2, band interpolation and Boltzmann transport, 5 runs (16 atoms): from 5 s (18 bands, 64 irreducible k-points) to 57 s (22 bands, 2,550 irreducible k-points) on 4 vCPUs (AMD EPYC), summing to 92 s.", "Together these used 7.3 vCPU-hours."]}}